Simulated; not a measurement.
{"formula": "Ba2BiScO6", "space_group": "Fm-3m", "property": "band gap", "method": {"name": "HSE06, without phonons or spin–orbit coupling, but for the values that name the coupling", "program": "dft", "known_error": "In our tests on 150 semiconductors to which it gave 1 to 4 eV, HSE06 missed the measured gap by 0.3 eV on average, and was up to about 1 eV too narrow in ionic ones."}, "notes": ["The change that spin–orbit coupling makes to the gap is from HSE06 made self-consistent with it."], "structure": {"cell": {"a": 8.383}, "sites": [["Ba", "8c", 0.25, 0.25, 0.25], ["Bi", "4a", 0, 0, 0], ["Sc", "4b", 0.5, 0.5, 0.5], ["O", "24e", 0.2499, 0, 0]], "relaxed_in": "r²SCAN", "starting_structure": "a calculated one from the Alexandria database"}, "values": {"band_gap_eV": 3.47, "gap_type": "indirect, but nearly direct", "valence_top_at": "Γ", "conduction_bottom_at": "X", "least_direct_gap_eV": 3.48, "least_direct_gap_at": "Γ", "band_gap_with_spin_orbit_eV": 3.5, "least_direct_gap_with_spin_orbit_eV": 3.52}, "ground_state": {"method": "r²SCAN", "program": "dft", "energy_above_hull_meV_per_atom": 0, "band_gap_eV": 2.38, "band_gap_with_spin_orbit_eV": 2.41, "magnetic_order": "none"}, "run_times": {"this_property": ["HSE06 single point (10 atoms, 4×4×4 k-mesh): 11 s on 16 vCPUs (AMD EPYC).", "HSE06 single point with band energies (10 atoms, 3×3×3 k-mesh, bands at 1 k-point): 10 s on 16 vCPUs (AMD EPYC).", "HSE06+SOC single point with band energies (10 atoms, 3×3×3 k-mesh, bands at 1 k-point): 44 s on 16 vCPUs (AMD EPYC).", "Together these used 17 vCPU-minutes."]}}